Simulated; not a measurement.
{"formula": "YbIrIn5", "space_group": "P4/mmm", "property": "surface energy and work function", "of": {"face": "(1 0 0)", "termination": "half a plane of In, with YbIrIn2 at 2.32 Å beneath it as cut"}, "method": {"name": "r²SCAN on a slab", "program": "dft", "known_error": "In our r²SCAN tests, work functions were 0.2 eV too low on average and up to 0.7 (37 faces of 16 crystals), and five elements' mean surface energies within 21% of measurement; compounds' are untested."}, "notes": ["The surface stress is rough: in our test on one face of a metal, it went from 0.8 to 1.9 N/m with the mesh and the thickness.", "The cut leaves half of one plane on each side, and a face that ends in a whole plane can have very different values.", "The cut breaks 20.3 In–In (2.98 to 3.28 Å), 11.6 Yb–In (3.22 to 3.28 Å) and 5.8 Ir–In (2.76 Å) bonds per nm², for the two new faces together.", "The slab is bare and stoichiometric. A learned potential (PET-OMat) chose its cut and starting positions, from which r²SCAN relaxed it. A reconstruction may have been missed, and no other thickness was tried.", "The values leave out spin–orbit coupling.", "The remaining notes are on the crystal's structure and ground state.", "r²SCAN binds trivalent Yb too weakly, by about 0.6 eV for each Yb atom beyond its usual error, and divalent YbCl₂ by 0.4, in our tests against measurement. It also puts Yb's filled 4f levels too high, which narrows the gap of a compound of divalent Yb or closes it."], "structure": {"cell": {"a": 4.635, "c": 7.448}, "sites": [["Yb", "1a", 0, 0, 0], ["Ir", "1b", 0, 0, 0.5], ["In", "1c", 0.5, 0.5, 0], ["In", "4i", 0, 0.5, 0.2996]], "relaxed_in": "r²SCAN", "starting_structure": "a measured one from the Crystallography Open Database", "slab": {"atoms": 42, "thickness_A": 13.9, "surface_cell": {"a": 4.64, "b": 14.9, "gamma": 90.0}}}, "values": {"surface_energy_J_per_m2": 1.01, "work_function_eV": 4.05, "tensile_surface_stress_averaged_over_directions_N_per_m": 1.2, "outer_atoms_move_out_from_slab_middle_A": {"In": -0.04}}, "ground_state": {"method": "r²SCAN", "program": "dft", "energy_above_hull_meV_per_atom": 0, "magnetic_order": "none"}, "notes_on_the_results": {"notes": ["Another cut of this face gives 0.99 J/m², as the mean of its two sides.", "The remaining notes are on the crystal's structure and ground state.", "Spin–orbit coupling takes the ground state's density of states at the Fermi level from 0.37 to 0.49 per eV per atom."]}, "run_times": {"this_property": ["The learned potential PET-OMat, first guess at the structure, which DFT may not use (7 atoms): 7 s on 4 vCPUs (AMD EPYC).", "The learned potential PET-OMat, screening and relaxations of candidate slabs, 3 runs (at most 112 atoms): from 57 s (1 face) to 4.9 min (13 faces) on 16 vCPUs, summing to 6.8 min.", "r²SCAN relaxation in a fixed cell, 5 runs (cell with vacuum): from 24 s (14 atoms, 64 k-points, 4 steps) to 2.1 min (35 atoms, 24 k-points, 6 steps) on 16 vCPUs (Intel Xeon), summing to 5.8 min.", "r²SCAN single point, 6 runs: from 15 s (14 atoms, 9×9×9 k-mesh) to 1.8 min (42 atoms, 48 k-points, cell with vacuum) on 16 vCPUs (Intel Xeon), summing to 6.3 min.", "r²SCAN single point, 4 runs: from 25 s (7 atoms, 1,296 k-points) to 72 s (7 atoms, 1,458 k-points) on 4 vCPUs (Intel Xeon), summing to 3.7 min.", "Together these used 5.3 vCPU-hours.", "These runs were for 5 cuts of its faces together."]}}